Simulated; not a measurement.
{"material": "amorphous Si₆₂Al₃₈ oxide", "family": "silicate glasses and oxynitrides", "design": {"base": "Si", "second": "Al", "second_percent": 38, "third": null, "third_percent": 0, "fourth": null, "fourth_percent": 0, "nitrogen": 0}, "nominal_atomic_percent": {"Al": 13.52, "O": 64.41, "Si": 22.06}, "method": "One cell of this glass, which learned potentials quenched from the melt and DFT then relaxed. One cell's values scatter about the glass's. Springs kept the hot anions from pairing. So fast a quench leaves more disorder than a real glass has, and the composition may really crystallise or unmix. VASP then calculated the cells in r²SCAN+rVV10 at one k-point, without spin. A cell counts as relaxed if no force is over 0.15 eV/Å. A learned potential proposes how the ions follow a strain or a field, and directions in which it slides are pinned. That can leave one cell's modulus a fifth too high. The moduli are Voigt's averages, an upper bound. Neighbours are counted within 1.32 times the cation's usual distance to its three nearest anions, and their means are over the cations. The mean bond length averages each kind of bond's median. The formation energy is from the elements' crystals and molecules, whose runs had their own cutoff and k-meshes, with no correction. The electrons' responses are plain r²SCAN's. The spectrum is of independent electrons on a finer mesh, with the empty bands raised by HSE06's shift. Tauc's line is fitted where α is 30,000 to 200,000 per cm, and no gap is given where it ends well below the cells' lowest transitions. The index is at 633 nm, from ε∞ in a finite field, with that spectrum's dispersion.", "check_against_measurements": {"summary": "Against measurements on dense films and bulk glasses of oxides and oxynitrides, this method's mean error, and its root-mean-square error in a change, were: density 1% low and 5% (45 cases); Young's modulus 18% low and 21% (29 cases); index 1% high and 3% (34 cases); dielectric constant κ 3% low and 37% (76 cases); Tauc gap 13% low and 23% (31 cases, and 1 with no value). Over amorphous materials of all sorts, they were 1% high and 2% for 50 bond lengths, and 1% high and 13% for 53 coordination numbers. No formation energy or thermal conductivity was compared.", "properties": {"density": {"bar": "met", "least_change_taken_as_resolved": "12%"}, "Young's modulus": {"bar": "missed, with an error in a change of 21% (23% among films), against a bar of 11% and 64% for predicting no change", "least_change_taken_as_resolved": "26%"}, "refractive index": {"bar": "missed, with an error in a change of 4.1% among films, against a bar of 3.5% and 19% for predicting no change", "least_change_taken_as_resolved": "7%"}, "dielectric constant κ": {"bar": "missed, with an error in a change of 37% (45% among films), against a bar of 15% and 90% for predicting no change", "least_change_taken_as_resolved": "57%"}, "Tauc gap": {"bar": "missed, with an error in a change of 23%, against a bar of 9% and 39% for predicting no change", "least_change_taken_as_resolved": "26%"}, "mean bond length": {"bar": "missed, with an error in a change of 2.7% among films, against a bar of 2% and 22% for predicting no change", "least_change_taken_as_resolved": "4%"}, "mean coordination number": {"bar": "missed, with an error in a change of 13% (15% among films), against a bar of 10% and 69% for predicting no change", "least_change_taken_as_resolved": "17%"}}}, "atoms_in_the_cell": {"Al": 14, "O": 65, "Si": 22}, "density_g_per_cm3": 2.331, "youngs_modulus_gpa": 74.291, "mean_coordination": 4.111, "mean_bond_length_angstrom": 1.681, "formation_energy_ev_per_atom": -3.019, "static_dielectric_constant": 4.925, "refractive_index": 1.497, "tauc_gap_ev": 6.614, "bulk_modulus_gpa": 49.261, "shear_modulus_gpa": 29.749, "electronic_dielectric_constant": 2.214, "hse06_gap_between_levels_at_gamma_ev": 5.45, "failures": [], "structure_from_the_learned_potential": {"cubic_cell_side_angstrom": 11.345, "positions_angstrom": {"Al": [[6.559, 6.189, 7.061], [1.888, 3.998, 6.466], [11.189, 5.733, 8.166], [3.523, 7.12, 6.173], [3.581, 1.427, 10.484], [3.365, 4.465, 4.231], [8.142, 8.524, 9.787], [10.028, 1.235, 5.164], [9.11, 0.093, 2.648], [0.445, 2.68, 9.13], [4.554, 1.81, 5.724], [10.142, 6.969, 10.751], [7.471, 1.438, 6.992], [0.819, 5.406, 10.736]], "O": [[7.855, 7.207, 6.578], [7.682, 1.661, 10.453], [9.136, 8.752, 8.394], [5.298, 10.733, 10.115], [0.463, 4.355, 9.447], [4.645, 3.206, 4.505], [3.407, 2.571, 6.819], [11.061, 8.784, 2.05], [6.57, 8.213, 9.03], [8.979, 4.368, 2.082], [8.051, 10.428, 3.563], [6.138, 5.094, 5.767], [0.6, 8.029, 4.482], [8.567, 4.024, 10.133], [8.496, 6.679, 10.205], [2.155, 2.077, 9.554], [0.229, 4.171, 2.558], [7.667, 9.805, 10.84], [7.235, 3.644, 3.843], [6.269, 2.37, 6.024], [10.432, 6.464, 2.997], [6.894, 2.917, 1.335], [10.626, 2.805, 4.691], [3.447, 5.086, 2.68], [4.871, 7.07, 7.448], [0.176, 6.742, 9.696], [8.415, 2.401, 8.0], [4.758, 9.732, 7.739], [4.008, 6.975, 0.999], [2.198, 5.267, 0.337], [8.749, 1.777, 2.825], [10.724, 5.675, 0.532], [0.858, 5.236, 6.909], [1.811, 3.634, 4.666], [1.993, 0.194, 7.485], [10.323, 2.022, 9.728], [9.862, 8.605, 11.108], [6.516, 9.899, 5.659], [10.606, 0.152, 3.762], [0.452, 9.644, 6.561], [0.565, 10.302, 0.031], [2.796, 9.186, 0.591], [10.622, 7.392, 6.745], [1.18, 2.636, 7.482], [5.049, 2.186, 10.944], [1.125, 1.806, 2.99], [6.405, 0.327, 0.922], [8.365, 0.586, 5.667], [1.568, 0.057, 4.93], [6.857, 5.339, 8.529], [3.32, 5.418, 5.683], [1.624, 6.962, 2.298], [6.465, 0.347, 7.842], [9.65, 10.862, 1.164], [4.441, 0.084, 5.675], [4.072, 8.118, 9.897], [9.08, 9.345, 5.794], [10.9, 0.72, 6.538], [3.999, 0.923, 8.697], [2.818, 0.442, 0.291], [4.185, 8.617, 5.397], [9.498, 5.415, 8.153], [5.43, 9.124, 0.715], [1.611, 10.694, 2.39], [2.0, 7.636, 6.742]], "Si": [[7.992, 3.141, 2.492], [9.112, 8.14, 6.921], [10.593, 9.665, 0.744], [0.286, 7.59, 2.969], [5.201, 11.166, 8.592], [2.803, 6.063, 1.594], [7.988, 10.317, 5.139], [1.97, 10.547, 0.797], [0.909, 0.278, 3.477], [10.375, 5.144, 2.079], [0.624, 8.117, 6.111], [6.492, 1.818, 0.213], [6.293, 10.316, 0.037], [8.298, 5.324, 9.202], [0.855, 11.163, 6.398], [6.186, 3.718, 5.022], [8.784, 2.495, 9.577], [4.102, 8.357, 0.2], [5.069, 8.199, 8.638], [0.529, 3.111, 3.738], [4.933, 9.906, 5.931], [2.527, 1.654, 7.936]]}}, "structure_relaxed_by_dft": {"cubic_cell_side_angstrom": 11.318, "positions_angstrom": {"Al": [[6.536, 6.172, 7.054], [1.891, 3.993, 6.436], [11.144, 5.75, 8.103], [3.521, 7.083, 6.168], [3.566, 1.436, 10.455], [3.362, 4.432, 4.218], [8.133, 8.523, 9.776], [10.004, 1.226, 5.166], [9.088, 0.099, 2.638], [0.439, 2.674, 9.1], [4.559, 1.802, 5.719], [10.118, 6.959, 10.704], [7.467, 1.431, 6.987], [0.822, 5.403, 10.678]], "O": [[7.836, 7.186, 6.572], [7.658, 1.651, 10.442], [9.126, 8.742, 8.38], [5.281, 10.716, 10.097], [0.456, 4.35, 9.4], [4.646, 3.184, 4.493], [3.406, 2.571, 6.799], [11.047, 8.774, 2.041], [6.57, 8.216, 8.999], [8.96, 4.369, 2.061], [8.023, 10.402, 3.54], [6.115, 5.089, 5.755], [0.612, 8.0, 4.479], [8.538, 4.014, 10.133], [8.463, 6.674, 10.187], [2.147, 2.081, 9.531], [0.235, 4.171, 2.547], [7.647, 9.799, 10.826], [7.24, 3.637, 3.85], [6.267, 2.367, 6.027], [10.405, 6.461, 2.983], [6.861, 2.936, 1.338], [10.598, 2.79, 4.681], [3.439, 5.052, 2.668], [4.868, 7.051, 7.432], [0.176, 6.739, 9.646], [8.404, 2.405, 7.992], [4.748, 9.707, 7.72], [4.015, 6.949, 1.007], [2.193, 5.256, 0.317], [8.733, 1.779, 2.799], [10.711, 5.675, 0.516], [0.829, 5.216, 6.853], [1.814, 3.6, 4.645], [1.992, 0.183, 7.48], [10.305, 2.013, 9.734], [9.838, 8.591, 11.073], [6.497, 9.858, 5.645], [10.571, 0.139, 3.766], [0.456, 9.608, 6.548], [0.569, 10.286, 0.017], [2.779, 9.148, 0.582], [10.602, 7.36, 6.75], [1.174, 2.629, 7.453], [5.028, 2.209, 10.91], [1.093, 1.794, 2.951], [6.369, 0.345, 0.94], [8.34, 0.579, 5.652], [1.557, 0.074, 4.926], [6.819, 5.318, 8.524], [3.299, 5.382, 5.677], [1.629, 6.941, 2.291], [6.463, 0.334, 7.826], [9.639, 10.856, 1.155], [4.427, 0.082, 5.668], [4.078, 8.095, 9.881], [9.063, 9.318, 5.773], [10.858, 0.702, 6.546], [3.992, 0.928, 8.674], [2.832, 0.434, 0.291], [4.161, 8.577, 5.381], [9.461, 5.403, 8.148], [5.412, 9.114, 0.734], [1.614, 10.66, 2.388], [2.006, 7.602, 6.759]], "Si": [[7.974, 3.146, 2.483], [9.093, 8.123, 6.909], [10.57, 9.653, 0.732], [0.293, 7.577, 2.961], [5.19, 11.14, 8.572], [2.804, 6.037, 1.584], [7.964, 10.286, 5.119], [1.971, 10.518, 0.792], [0.899, 0.27, 3.467], [10.356, 5.144, 2.06], [0.635, 8.081, 6.109], [6.463, 1.833, 0.219], [6.271, 10.307, 0.052], [8.262, 5.311, 9.199], [0.849, 11.131, 6.396], [6.179, 3.709, 5.017], [8.765, 2.485, 9.574], [4.098, 8.332, 0.208], [5.067, 8.185, 8.618], [0.522, 3.101, 3.723], [4.911, 9.873, 5.91], [2.524, 1.653, 7.912]]}}, "run_times": ["melt and quench on the learned potential PET-MAD-S 1.6, 2 runs (101 atoms): 3,307 to 3,477 s each on 4 vCPUs (Intel Xeon).", "r²SCAN+rVV10 relaxation in VASP, 6 runs (101 to 104 atoms): 193 to 705 s each on 16 vCPUs (AMD EPYC).", "r²SCAN response to a field in VASP, 4 runs (101 to 104 atoms): 672 to 1,822 s each on 16 vCPUs (AMD EPYC, Intel Xeon).", "r²SCAN response to a field in VASP (again, by damped steps, as the Born charges had missed their sum rule), 3 runs (101 to 104 atoms): 1,246 to 2,626 s each on 16 vCPUs (AMD EPYC, Intel Xeon).", "r²SCAN+rVV10 force constants in VASP, 4 runs (101 to 104 atoms): 459 to 952 s each on 16 vCPUs (AMD EPYC).", "r²SCAN+rVV10 elastic constants in VASP, 6 runs (101 to 104 atoms): 688 to 1,533 s each on 16 vCPUs (AMD EPYC).", "HSE06 levels in VASP, 4 runs (101 to 104 atoms): 104 to 144 s each on 16 vCPUs (AMD EPYC, Intel Xeon).", "r²SCAN optical spectrum in VASP, 4 runs (101 to 104 atoms): 333 to 836 s each on 16 vCPUs (AMD EPYC, Intel Xeon).", "melt and quench on the learned potential PET-MAD-S 1.6 (with VASP's single points, to correct its pressure), 4 runs (104 atoms): 5,694 to 7,646 s each on 4 vCPUs (AMD EPYC)."]}